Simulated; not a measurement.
{"formula": "Sr3Te2S", "space_group": "I4/mmm", "property": "point defect", "of": {"defect": "Sm on Sr's site", "site": ["Sr", "4e", 0, 0, 0.3433]}, "method": {"name": "r²SCAN+rVV10 supercell at one k-point, searched from several starting structures in PBEsol, corrected for its size, and set against HSE06's band edges, with the 4f electrons of Sm held in the core, as many as Sm³⁺ has", "program": "VASP 6.6.1, with our DFT code for the band edges and the permittivity, and pydefect 0.10.1 for the correction", "known_error": "This sort of defect wasn't checked systematically, but donors' levels deeper than 0.1 eV were 0.4 eV from measured ones on average, and anion vacancies' 0.6 eV; any level at which the 4f shell of Sm gains or loses an electron is missing, and so is any charge that needs one; formation energies were 0.5 eV off for Schottky and Frenkel pairs, nearly all in halides, and a like calculation of neutral oxygen vacancies was 0.8 eV off."}, "notes": ["Charges from +1 to −3 were calculated, in a supercell of 54 atoms whose images lie 13.7 Å apart. There, at one mean-value k-point, away from Γ, VASP relaxed 21 defect structures with PBEsol, and then, with r²SCAN+rVV10, the best at each charge that the defect held. A relaxation stops, often at its first step in the second functional, once it is predicted to gain under 4 meV more in the first or 8 meV in the second, and that gain is counted. One that runs out of steps may have up to 50 meV left. The size correction (after Kumagai and Oba) uses a static permittivity of 10.3 to 15.3 by axis. Of two sites it is on the one that is lowest at a charge of +1, by 0.13 eV in PBEsol. Its other charges were started only there, and on another site its levels may differ.", "The remaining notes are on the crystal's structure and ground state.", "The gap in r²SCAN+rVV10 is typically 20 to 30% too narrow, by our tests.", "With spin–orbit coupling a gap in r²SCAN+rVV10 is usually too narrow, so it needn't be nearer the real one than the gap without."], "caution": "Some of these results are doubtful; see the notes after them.", "values": {"host_band_gap_eV": 2.5, "stable_charges": [1, 0], "further_charges_may_be_stable": true, "transition_levels": [{"charges": "+1/0", "above_valence_band_eV": 2.48, "below_conduction_band_eV": 0.03, "kind": "shallow donor"}], "formation_energy_with_fermi_level_at_valence_band_top_eV": {"+1": -1.56, "0": 0.92}, "formation_energy_with_fermi_level_in_mid_gap_eV": -0.31, "growth_for_these_energies": {"favours_the_defect": "most", "chemical_potentials_from_elements_at_0_K_eV": {"Sm": -1.97, "Sr": -2.23}, "in_equilibrium_with": ["the phases into which the crystal would decompose, in its place", "solid SrS from the Materials Project", "solid SmS from the Materials Project"]}}, "structure": {"cell": {"a": 4.589, "c": 19.305}, "sites": [["Sr", "2a", 0, 0, 0], ["Sr", "4e", 0, 0, 0.3433], ["Te", "4e", 0, 0, 0.168], ["S", "2b", 0, 0, 0.5]], "relaxed_in": "r²SCAN+rVV10", "starting_structure": "a calculated one from the Alexandria database"}, "ground_state": {"method": "r²SCAN+rVV10", "program": "our DFT code", "energy_above_hull_meV_per_atom": 64, "magnetic_order": "none"}, "notes_on_the_results": {"notes": ["Aligned by the mean electrostatic potential, HSE06's valence-band top lies 0.28 eV below r²SCAN+rVV10's, and its conduction-band bottom 0.15 eV above r²SCAN+rVV10's, whose gap is 2.07 eV with the supercell's settings. These values leave out spin–orbit coupling, which narrows the ground state's gap by 0.26 eV. Unless it is said below, a deep level stays put while those edges move, so its depth changes by that edge's shift.", "The level (+1/0) is shallow: no deeper state of its electron was found by a search that began in PBEsol, and a hydrogen-like model with a calculated band mass of 0.36 free-electron masses binds it by roughly 0.027 eV.", "At a charge of +1, it has 1 S at 2.78 Å and 5 Te at 3.16 to 3.36 Å, where Sr had 1 S at 3.03 Å and 5 Te at 3.25 to 3.38 Å.", "The competing phases have Sm only as trivalent, so a real phase with another valence could raise the defect's least cost. These energies put the crystal 64 meV per atom above its competing phases of other formulas, so it is taken as level with them, which narrows the chemical potentials' range or fixes them.", "The 4f electrons of Sm are held in the core, so any band edge, level or trapping that they would bring is left out. At a charge of −1 the extra electrons spread widely from each of the search's usual starting structures that settled in PBEsol, whose conduction band lies too low. So four distorted starting structures were relaxed again at a k-point where that band lies 0.25 eV higher. None gave a settled structure with those electrons localised in the gap. A DX centre isn't ruled out.", "With the Fermi level at the valence-band top, the formation energy is 3.89 eV at a charge of −1, 6.88 eV at −2 and 10.28 eV at −3. By these runs those charges are never stable, and in a larger cell the defect may not keep them.", "With the Fermi level less than 1.56 eV above the valence-band top its energy is below zero, so it would form until it had pushed the Fermi level back. No growth is in equilibrium with so unstable a crystal. Its own atoms' chemical potentials are on average 0.06 eV higher than those that are used, and one element's may be many times that, which would shift the formation energies, but not the levels.", "Only the nearest neighbours are listed, so longer bonds may be left out. HSE06 often makes so wide a gap too narrow, by a few tenths of an eV or, in the widest, by over 2 eV, so levels may lie further from one edge or both than is given, and one just inside the true gap may be missed. The edges' error also passes into the formation energies of charged states, and of those with a shallow or localised carrier."]}, "run_times": {"this_property": ["Our DFT code, r²SCAN single point, 2 runs (6 atoms): 5 s (75 k-points) and 7 s (243 k-points) on 4 vCPUs (AMD EPYC).", "Our DFT code, r²SCAN single point with band energies, 4 runs (6 atoms): from 5 s (75 k-points, bands at 6 k-points) to 10 s (75 k-points, bands at 50 k-points) on 4 vCPUs, summing to 30 s.", "Our DFT code, HSE06 single point with band energies (6 atoms, 75 k-points, bands at 3 k-points): 66 s on 16 vCPUs (Intel Xeon).", "Our DFT code, r²SCAN DFPT Γ-point phonons, permittivity and Born charges with their ground state (6 atoms, 72 k-points, further k-points of its own for the field's response): 26 s on 16 vCPUs (Intel Xeon).", "pydefect, finite-size charge corrections, 25 runs: 2 to 3 s each on 4 vCPUs (AMD EPYC), summing to 62 s.", "Its runs, timed or not, include those on the perfect crystal, and any on an element, but not those behind its hull of competing phases."]}}